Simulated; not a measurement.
{"formula": "Na2CaP4O12", "space_group": "P4/nbm", "property": "Seebeck coefficient against doping and temperature", "of": {"carriers": "holes"}, "method": {"name": "Boltzmann equation at a constant relaxation time, on HSE06's bands with spin–orbit coupling, as our own script fitted them to its levels and r²SCAN's", "program": "The DFT code and BoltzTraP2 26.3.1", "known_error": "In our only tests with gaps over 1 eV in r²SCAN, on three oxides and TiCoSb, whose gaps reach 2.2 eV, it fell short of all 14 measured coefficients, typically by a third. Our checks add no k-points between the lines that a note describes, so a value can occasionally be off by several times what they show, above all where many bands cross near an edge, as in a supercell."}, "notes": ["Each mass is that of one parabolic band with as many holes and the same conductivity or Seebeck coefficient.", "The values without an axis are for grains of all orientations side by side.", "While one sign of carrier conducts, the coefficient depends on how the relaxation time changes with energy, and not on its length. The second set of values has scattering in proportion to the density of states, which in doped crystals missed measurements by more, nearly always falling short, and sometimes had the wrong sign.", "The highest power factor is sought among the dopings of 10¹⁷ to 10²¹ per cm³ that give the coefficient the carriers' own sign, and leave the Fermi level within 0.5 eV of the gap.", "Doping only moves the Fermi level in the static crystal's bands, which is crude at 10²¹ per cm³. Phonon drag and polarons are left out, and whether the crystal can be so doped or so heated isn't calculated.", "The remaining notes are on the crystal's structure and ground state.", "The gap in r²SCAN is typically 20 to 30% too narrow, by our tests."], "structure": {"origin_choice": 2, "cell": {"a": 9.645, "c": 4.95}, "sites": [["Na", "4e", 0, 0, 0], ["Ca", "2a", 0.25, 0.25, 0], ["P", "8l", 0.5319, 0.25, 0.5], ["O", "8m", 0.1369, 0.8631, 0.3712], ["O", "16n", 0.0436, 0.1889, 0.2672]], "relaxed_in": "r²SCAN", "starting_structure": "a measured one from the Crystallography Open Database"}, "values": {"net_doping_per_cm3": [1e+18, 1e+19, 1e+20, 1e+21], "seebeck_coefficient_microvolt_per_K": {"300 K": [561, 364, 177, 41], "600 K": [663, 465, 271, 108], "900 K": [743, 545, 349, 170]}, "seebeck_coefficient_with_scattering_by_density_of_states_microvolt_per_K": {"300 K": [506, 309, 125, -21], "600 K": [599, 401, 206, 29], "900 K": [670, 472, 275, 86]}, "seebeck_coefficient_by_axis_microvolt_per_K": {"a": {"300 K": [555, 358, 170, 8], "600 K": [643, 445, 250, 77], "900 K": [720, 522, 325, 145]}, "c": {"300 K": [570, 373, 188, 71], "600 K": [687, 489, 296, 135], "900 K": [766, 568, 372, 191]}}, "conductivity_over_relaxation_time_1e18_per_ohm_m_s": {"300 K": [0.015, 0.15, 1.4, 8.0], "600 K": [0.0092, 0.091, 0.86, 5.5], "900 K": [0.0049, 0.049, 0.47, 3.6]}, "conductivity_over_relaxation_time_by_axis_1e18_per_ohm_m_s": {"a": {"300 K": [0.013, 0.13, 1.2, 5.8], "600 K": [0.0076, 0.075, 0.7, 3.9], "900 K": [0.0037, 0.036, 0.35, 2.5]}, "c": {"300 K": [0.017, 0.17, 1.7, 13], "600 K": [0.012, 0.12, 1.2, 8.8], "900 K": [0.0074, 0.074, 0.72, 6.0]}}, "fermi_level_below_the_valence_band_top_eV": {"300 K": [-0.1, -0.04, 0.03, 0.16], "600 K": [-0.28, -0.16, -0.04, 0.11], "900 K": [-0.51, -0.33, -0.15, 0.04]}, "conductivity_mass_in_electron_masses": {"300 K": [1.9, 1.9, 2.0, 3.5], "600 K": [3.1, 3.1, 3.3, 5.1], "900 K": [5.7, 5.7, 5.9, 7.8]}, "seebeck_mass_in_electron_masses": {"300 K": [1.7, 1.7, 1.7, 1.4], "600 K": [1.9, 1.9, 1.9, 2.0], "900 K": [2.3, 2.3, 2.3, 2.5]}, "highest_power_factor_over_relaxation_time_1e10_W_per_m_K2_s": {"300 K": 4.5, "600 K": 8.0, "900 K": 11}, "doping_at_that_power_factor_per_cm3": {"300 K": 1e+20, "600 K": 3e+20, "900 K": 9e+20}, "seebeck_coefficient_at_that_power_factor_microvolt_per_K": {"300 K": 152, "600 K": 176, "900 K": 181}, "gap_of_these_bands_eV": 7.51}, "ground_state": {"method": "r²SCAN", "program": "dft", "energy_above_hull_meV_per_atom": 0, "magnetic_order": "none"}, "notes_on_the_results": {"notes": ["The bands are r²SCAN's, corrected by a fit to HSE06's own levels at 35 k-points. Near the edges the fit misses a point that is left out of it by about 2 meV, on average.", "The bands have a gap of 7.51 eV, against a gap of 6.35 eV in r²SCAN with spin–orbit coupling.", "Within 0.3 eV of their top, the valence bands have maxima at Γ (one valley), at A (one valley, 0.25 eV lower) and at a point near k = (0.5, 0.38, 0.25) (2 valleys, 0.28 eV lower). Here k is in the reciprocal axes of the conventional cell. Valleys with a barrier of under 15 meV between them count as one. Where two bands cross, the interpolation can make the crossing look like a valley.", "The sums count the calculated bands' states within 1.2 eV of the band edges, with BoltzTraP2's limit on the Fermi function's argument (fd._FD_XMAX) set to 60. For the second set, our script finds the mean squared velocity at each energy in bins of 0.005 meV, on up to eight randomly shifted k-meshes.", "BoltzTraP2 interpolated the bands from 314 k-points that symmetry leaves distinct, and misses further points near the edges by about 1 meV. The crystal's lattice planes lie up to 9.6 Å apart, so each k-point near a band edge was put on a line of 16 across the zone, at right angles to those planes. As a check, the sums were repeated with lines of half as many, with other random shifts. That changes the given tables of Seebeck coefficients and conductivities by 1% or less, with a coefficient's size taken as at least 86 μV/K and at most 500."]}, "run_times": {"this_property": ["r²SCAN+SOC single point with band energies, 4 runs (38 atoms, 24 k-points): from 20 s (bands at 19 k-points) to 1.7 min (bands at 41 k-points) on 16 vCPUs, summing to 3.4 min.", "Gaussian-process model of a hybrid's correction to the bands, 3 runs: 1 to 2 s each on 4 vCPUs (Intel Xeon), summing to 5 s.", "HSE06+SOC single point with band energies, 4 runs (38 atoms, 8 k-points, light settings): from 2.4 min (bands at 6 k-points) to 3.4 min (bands at 9 k-points) on 32 vCPUs (Intel Xeon), summing to 12 min.", "r²SCAN+SOC single point with band energies, 4 runs (38 atoms, 24 k-points): from 83 s (bands at 65 k-points) to 5.3 min (bands at 66 k-points) on 16 vCPUs (Intel Xeon), summing to 14 min.", "BoltzTraP2, band interpolation and Boltzmann transport, 2 runs (38 atoms, 24 bands): 36 s (314 irreducible k-points) and 40 s (158 irreducible k-points) on 4 vCPUs (AMD EPYC).", "BoltzTraP2, band interpolation and search for valleys (38 atoms, 24 bands, 58 irreducible k-points): 3 s on 4 vCPUs (AMD EPYC).", "Together these used 11 vCPU-hours."]}}